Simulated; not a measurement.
{"formula": "YSc2Zr2", "space_group": "P4/mbm", "property": "relaxed structure and formation energy", "method": {"name": "r²SCAN", "program": "dft", "known_error": "On alloys and other crystals with few anions or none in our tests, it missed measured formation enthalpies by 0.05 eV per atom and volumes by 1.5% on average. Its competing phases and elements may have used any of our builds. Put on one zero, their energies agreed within 0.13 meV per atom in nine of ten, but about one magnetic run in fifty ended in another state."}, "notes": ["A learned potential took the relaxation's first steps, and DFT finished it. No distortion of lower symmetry was looked for, except any that an order of spins or orbitals brings, so the crystal may be unstable against one.", "The hull is built from a list of measured and predicted phases of these elements, in the same method. Most of those were relaxed by a learned potential and then loosely by DFT, which in a few left the potential's cell as it was.", "In our tests the cohesive energies of 22 transition metals missed by 0.4 eV per atom on average, and a compound carries its elements' errors in proportion.", "The states at the Fermi level are averaged over about 0.1 eV.", "The formation energy is relative to hcp Y (ferromagnetic in r²SCAN, unlike the real metal; the moments lower that metal by about 40 meV per Y atom), hcp Sc (ferromagnetic in r²SCAN, unlike the real metal; the moments lower that metal by about 40 meV per Sc atom) and ω-Zr (lower in r²SCAN than its usual form).", "Our list of phases has no other structure of this formula, so none was compared."], "caution": "Some of these results are doubtful; see the notes after them.", "values": {"formation_energy_eV_per_atom": 0.097, "energy_above_hull_meV_per_atom": 106, "cohesive_energy_eV_per_atom": 4.61, "band_gap_eV": 0.0, "states_at_fermi_level_per_eV_per_atom": 0.88, "unenhanced_sommerfeld_coefficient_mJ_per_K2_per_mol_of_atoms": 2.07, "density_g_per_cm3": 4.65, "volume_Å3_per_atom": 25.82, "magnetic_order": "antiferromagnetic", "kind_of_order_is_decided_in_this_method": true, "net_moment_μB_per_formula_unit": 0.0, "dimensions_of_bonding": 3, "is_polar": false, "nearest_neighbours_Å": {"Zr–Zr": 3.0, "Sc–Zr": 3.05, "Y–Zr": 3.44}, "neighbours": {"Y": "4 Zr at 3.44 Å, 2 Y at 3.44 Å and 8 Sc at 3.64 Å", "Sc": "6 Zr (2 at 3.05 and 4 at 3.11 Å), 2 Sc at 3.44 Å and 4 Y at 3.64 Å", "Zr": "3 Zr (1 at 3.00 and 2 at 3.44 Å), 6 Sc (2 at 3.05 and 4 at 3.11 Å) and 2 Y at 3.44 Å"}, "lowest_mixture_of_other_formulas": [{"formula": "ScZr8", "space_group": "P6/mmm", "share_of_atoms": 0.45, "formation_energy_eV_per_atom": -0.02, "structure_is_by_analogy": true}, {"formula": "Sc", "share_of_atoms": 0.35}, {"formula": "Y", "share_of_atoms": 0.2}], "energy_above_that_mixture_meV_per_atom": 106}, "structure": {"cell": {"a": 8.664, "c": 3.44}, "sites": [["Y", "2a", 0, 0, 0], ["Sc", "4h", 0.1721, 0.6721, 0.5], ["Zr", "4g", 0.3775, 0.8775, 0]], "relaxed_in": "r²SCAN", "before_relaxation": {"source": "a calculated one from the Alexandria database", "space_group": "P4/mbm", "cell": {"a": 8.59, "c": 3.459}, "sites": [["Y", "2a", 0, 0, 0], ["Sc", "4h", 0.1699, 0.6699, 0.5], ["Zr", "4g", 0.3766, 0.8766, 0]]}}, "notes_on_the_results": {"notes": ["DFT often gives a metal weak moments that the real one lacks, so this one's may not be real."]}, "run_times": {"relaxation_and_ground_state": ["The learned potential PET-MAD, first guess at the structure, which DFT may not use (10 atoms): 11 s on 4 vCPUs (AMD EPYC).", "r²SCAN single point, 6 runs (10 atoms): from 26 s (32 k-points, spin-polarised) to 3.8 min (192 k-points, spin-polarised, light settings) on 4 vCPUs (Intel Xeon), summing to 7.9 min.", "r²SCAN single point, 9 runs (spin-polarised): from 12 s (10 atoms, 350 k-points) to 1.9 min (20 atoms, 96 k-points, light settings) on 16 vCPUs, summing to 7.4 min.", "r²SCAN relaxation, 2 runs (10 atoms, spin-polarised): 17 s (144 k-points, 5 steps) and 19 s (350 k-points, 4 steps) on 16 vCPUs (AMD EPYC).", "r²SCAN single point with band energies (10 atoms, 350 k-points, bands at 166 k-points, spin-polarised): 36 s on 16 vCPUs (Intel Xeon).", "Together these used 2.8 vCPU-hours."]}}